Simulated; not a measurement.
{"formula": "C15H11N3O4S", "space_group": "P2_1", "property": "orbital make-up of the electronic states", "method": {"name": "r²SCAN+rVV10, with Löwdin's projections of the states", "program": "our DFT code", "known_error": "In our tests on 61 crystals, our DFT code and VASP agreed within 0.05 eV on a centre and 1 point on a share nine times in ten, but another choice of orbitals often changes a share by 10 to 60% of itself, and typically moves a centre by 0.1 eV, or by 0.3 for an early metal's d and 0.7 for a metal's p."}, "notes": ["Our DFT code projects the states on free atoms' orbitals, made orthogonal by Löwdin's method, and our own script averages over energy, so counts and shares are approximate.", "A shell's centre is the mean energy of the middle 80% of its filled states, over all its element's atoms, and its marks are the means around their 10% and 90% points. Its count includes its share of the bonds, so a formally empty shell has one too.", "Energies are from the valence-band top, and states are counted down to −12 eV. A shell may have gaps between its marks, so its centre is a mean and needn't be a level. Weight in a distant band can pull a mark far out, and the centre too.", "The shares of the highest filled and the lowest empty state are means over any states that are degenerate with them. Those within 0.3 eV can differ, since a flatter band nearby can outweigh that state.", "The rest of the states lies in shells that aren't named, such as most elements' outer s, or in no orbital, as between the atoms."], "caution": "Some of these results are doubtful; see the notes after them.", "values": {"filled_shells": {"C 2p": {"electrons_per_atom": 2.8, "centre_eV": -5.12, "lower_mark_eV": -10.0, "upper_mark_eV": -1.4}, "H 1s": {"electrons_per_atom": 0.7, "centre_eV": -6.26, "lower_mark_eV": -10.4, "upper_mark_eV": -3.5}, "O 2p": {"electrons_per_atom": 4.6, "centre_eV": -4.01, "lower_mark_eV": -8.4, "upper_mark_eV": -2.0}, "N 2p": {"electrons_per_atom": 3.1, "centre_eV": -5.5, "lower_mark_eV": -10.0, "upper_mark_eV": -0.9}, "S 3p": {"electrons_per_atom": 1.5, "centre_eV": -7.79, "lower_mark_eV": -10.6, "upper_mark_eV": -4.5}}, "shares_within_0.3_eV_of_the_valence_band_top_percent": {"C 2p": 76, "N 2p": 20, "S 3p": 1, "O 2p": 1, "the rest": 2}, "shares_within_0.3_eV_of_the_conduction_band_bottom_percent": {"O 2p": 39, "C 2p": 32, "N 2p": 24, "S 3p": 1, "the rest": 3}, "shares_of_the_highest_filled_state_percent": {"C 2p": 77, "N 2p": 19, "S 3p": 1, "O 2p": 1, "the rest": 2}, "shares_of_the_lowest_empty_state_percent": {"O 2p": 39, "C 2p": 33, "N 2p": 24, "S 3p": 1, "the rest": 3}}, "structure": {"cell": {"a": 4.916, "b": 20.095, "c": 6.859, "beta": 99.56}, "sites": [["C", "2a", 0.0011, 0, 0.4636], ["C", "2a", -0.0226, 0.2495, 0.6263], ["C", "2a", 0.0121, 0.4649, 0.7117], ["C", "2a", 0.0684, 0.2682, 0.4557], ["C", "2a", 0.0891, 0.1937, 0.7341], ["C", "2a", 0.1878, 0.9171, 0.2756], ["C", "2a", 0.2126, 0.9857, 0.6199], ["C", "2a", 0.2706, 0.2296, 0.3834], ["C", "2a", 0.2864, 0.1552, 0.6673], ["C", "2a", 0.3516, 0.6468, 0.7449], ["C", "2a", 0.3977, 0.902, 0.4313], ["C", "2a", 0.3778, 0.1712, 0.4868], ["C", "2a", 0.3724, 0.2456, 0.2087], ["C", "2a", 0.4099, 0.9368, 0.607], ["C", "2a", 0.4385, 0.7044, 0.8548], ["H", "2a", -0.0158, 0.3114, 0.3718], ["H", "2a", 0.0244, 0.1808, 0.8725], ["H", "2a", 0.1516, 0.5379, 0.5214], ["H", "2a", 0.1832, 0.7774, 0.3199], ["H", "2a", 0.1717, 0.4748, 0.837], ["H", "2a", 0.2056, 0.6132, 0.7968], ["H", "2a", 0.3006, 0.2904, 0.1276], ["H", "2a", 0.3567, 0.7157, 0.9881], ["H", "2a", 0.3943, 0.5896, 0.2475], ["H", "2a", 0.4297, 0.4267, 0.268], ["H", "2a", 0.4516, 0.3642, 0.5861], ["O", "2a", 0.0219, 0.5564, 0.1349], ["O", "2a", 0.0148, 0.392, 0.0446], ["O", "2a", 0.3692, 0.8431, 0.0742], ["O", "2a", 0.4288, 0.0018, 0.9889], ["N", "2a", 0.18, 0.8816, 0.0886], ["N", "2a", 0.4145, 0.102, 0.7811], ["N", "2a", 0.4365, 0.6306, 0.5789], ["S", "2a", 0.2478, 0.0354, 0.8349]], "relaxed_in": "r²SCAN+rVV10", "starting_structure": "a measured one from the Crystallography Open Database"}, "ground_state": {"method": "r²SCAN+rVV10", "program": "our DFT code", "energy_above_hull_meV_per_atom": 344, "magnetic_order": "none"}, "notes_on_the_results": {"notes": ["What a shell has below the lowest energy that is counted, as in the 2s bands of N, O and F, is left out, so its count can be short. That limit may run through a band here, so the marks and centres of H 1s and S 3p may depend on it.", "The remaining notes are on the crystal's structure and ground state.", "Its volume ends 6% smaller than in the measured structure from which it began. The calculation leaves out thermal and zero-point expansion.", "In our tests on crystals of molecules, so narrow a gap in r²SCAN+rVV10 was typically 25 to 40% narrower than HSE06's, which may itself be too narrow."]}, "run_times": {"this_property": ["Our DFT code, r²SCAN+rVV10 single point with density of states (68 atoms, 60 k-points, 288-point k-mesh for the density of states): 6.2 min on 16 vCPUs (Intel Xeon)."]}}